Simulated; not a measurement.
{"formula": "Ca3Zn3Te2O12", "space_group": "Ia-3d", "property": "point defect", "of": {"defect": "Al on Zn's site"}, "method": {"name": "r²SCAN supercell at one k-point, searched from several starting structures in PBEsol, relaxed in VASP, given its energies by single points in our DFT code, corrected for its size, and set against HSE06's band edges", "program": "VASP 6.6.1 for the supercells' structures, with our DFT code for their energies, our DFT code for the band edges and the permittivity, and pydefect 0.10.1 for the correction", "known_error": "Twenty donors' levels were 0.15 eV from measured ones on average, but the seven deeper than 0.1 eV were 0.4 off and the worst 1.4; formation energies were 0.5 eV off for Schottky and Frenkel pairs, nearly all in halides, and a like calculation of neutral oxygen vacancies was 0.8 eV off. All those tests but the oxygen vacancies' had VASP's energies for the supercells, and not our DFT code's. The cells weren't relaxed again in our DFT code, which would usually change the energies only slightly."}, "notes": ["Charges from +1 to −1 were calculated, in a supercell of 80 atoms whose images lie 10.9 Å apart. There, at one mean-value k-point, away from Γ, VASP relaxed seven defect structures with PBEsol, and then, with r²SCAN, the best at each charge that the defect held. A relaxation stops, often at its first step in the second functional, once it is predicted to gain under 4 meV more in the first or 8 meV in the second, and that gain is counted. One that runs out of steps may have up to 50 meV left. The size correction (after Kumagai and Oba) uses a static permittivity of 10.1.", "The remaining notes are on the crystal's structure and ground state.", "The gap in r²SCAN is typically 20 to 30% too narrow, by our tests."], "caution": "Some of these results are doubtful; see the notes after them.", "structure": {"cell": {"a": 12.575}, "sites": [["Ca", "24c", 0.125, 0, 0.25], ["Zn", "24d", 0.375, 0, 0.25], ["Te", "16a", 0, 0, 0], ["O", "96h", 0.0268, 0.0499, 0.6429]], "relaxed_in": "r²SCAN", "starting_structure": "a measured one from the Crystallography Open Database"}, "values": {"host_band_gap_eV": 4.23, "stable_charges": [1, 0], "further_charges_may_be_stable": true, "transition_levels": [{"charges": "+1/0", "above_valence_band_eV": null, "below_conduction_band_eV": null}], "formation_energy_with_fermi_level_at_valence_band_top_eV": {"+1": -2.71, "0": null}, "formation_energy_with_fermi_level_in_mid_gap_eV": -0.6, "growth_for_these_energies": {"favours_the_defect": "most", "chemical_potentials_from_elements_at_0_K_eV": {"Al": -6.37, "Zn": -2.41}, "in_equilibrium_with": ["solid Ca₃TeO₆ (structure by analogy)", "solid Al₂TeO₆ (structure by analogy)", "solid ZnAl₂O₄ from the Materials Project", "solid CaTeO₃"]}, "unpaired_electrons": {"+1": 0, "0": 1}}, "ground_state": {"method": "r²SCAN", "program": "our DFT code", "energy_above_hull_meV_per_atom": 0, "magnetic_order": "none"}, "notes_on_the_results": {"notes": ["Aligned by the mean electrostatic potential, HSE06's valence-band top lies 0.88 eV below r²SCAN's, and its conduction-band bottom 0.35 eV above r²SCAN's, whose gap is 3.00 eV with the supercell's settings. These values leave out spin–orbit coupling, which hardly changes the ground state's gap. Unless it is said below, a deep level stays put while those edges move, so its depth changes by that edge's shift.", "The formation energies and levels are from single points in our DFT code with r²SCAN, at the same k-point, on the structures that VASP relaxed: the perfect cell's and the defect's at a charge of +1, and also as the trapped electron distorts it. The elements' energies are our DFT code's too, as the chemical potentials are. The structures, the spins, the orbitals that decide which states count and the relaxation that follows a capture are VASP's. So are r²SCAN's own gap and band edges above.", "It isn't known whether the defect can turn negative.", "At a charge of +1, it has 4 O at 1.77 Å, where Zn had 4 O at 1.93 Å. At a charge of 0 the defect has the localised electron. 25% of its orbital is on one Te, with 59% in all on six O nearby. The Te's 6 bonds to O, of 1.92 to 1.98 Å, lengthen by between 0.06 and 0.19 Å.", "The following capture's numbers are only for information, and aren't settled, since the energy of one of its two charges isn't. At a charge of 0 the defect can capture a hole from the valence-band top, which frees 3.64 eV. The atoms then move, by 1.8 amu^½ Å in mass-weighted distance, and give 1.32 eV to phonons, so the emission peaks at 2.31 eV. Of that relaxation, 0.32 eV is the correction for the cell's size, mostly for the ions' polarisation beyond it. The motion and its forces are only those within the cell. By the forces that set off that motion, the phonons' mean energy is 67 meV, and so the Huang–Rhys factor is 20. That makes the band 0.70 eV wide at half its height in the cold, and 0.76 eV at 300 K. The two states' parabolas cross 1.0 eV up, which is the classical barrier to capture without light. Any error in HSE06's gap passes into these energies.", "At a charge of −1 the extra electrons spread widely from each of the search's usual starting structures that settled in PBEsol, whose conduction band lies too low. So two distorted starting structures were relaxed again at a k-point where that band lies 0.77 eV higher. None gave a settled structure with those electrons localised in the gap. A DX centre isn't ruled out.", "At a charge of 0 the electron is loosely trapped. In our tests such ones came out up to 1.1 eV deeper than in HSE06, so that charge's energy and levels aren't settled.", "These numbers aren't settled, and are only for information. With the Fermi level at the valence-band top, the formation energy came out at 0.92 eV at a charge of 0. A localised carrier's energy is from an orbital of the distorted cell without it, and moves with its band edge from r²SCAN to HSE06. Counted from the valence-band top, the runs put the level (+1/0) at 3.64 eV.", "O₂ is taken as no richer than at 1000 K and 1 bar, and all else is at 0 K. With the Fermi level less than 2.71 eV above the valence-band top its energy is below zero, so it would form until it had pushed the Fermi level back.", "Only the nearest neighbours are listed, so longer bonds may be left out. HSE06 often makes so wide a gap too narrow, by a few tenths of an eV or, in the widest, by over 2 eV, so levels may lie further from one edge or both than is given, and one just inside the true gap may be missed. The edges' error also passes into the formation energies of charged states, and of those with a shallow or localised carrier."]}, "run_times": {"this_property": ["Our DFT code, r²SCAN single point (80 atoms, 3×3×3 k-mesh): 11 s on 16 vCPUs (AMD EPYC).", "Our DFT code, HSE06 single point (80 atoms, 2×2×2 k-mesh): 2.8 min on 32 vCPUs (AMD EPYC).", "Our DFT code, r²SCAN single point with band energies (80 atoms, 3×3×3 k-mesh, bands at 4 k-points): 17 s on 16 vCPUs (AMD EPYC).", "Our DFT code, r²SCAN DFPT Γ-point phonons, permittivity and Born charges with their ground state (80 atoms, 3×3×3 k-mesh, further k-points of its own for the field's response): 24 min on 16 vCPUs (Intel Xeon).", "pydefect, finite-size charge corrections, 10 runs: 2 to 5 s each on 4 vCPUs, summing to 26 s.", "Our DFT code, r²SCAN single point, 3 runs (80 atoms, 1 k-point): from 38 s (charged cell) to 51 s on 4 vCPUs (Intel Xeon), summing to 2.1 min.", "Our DFT code, r²SCAN single point with band energies, 2 runs (80 atoms, 3×3×3 k-mesh, bands at 11 k-points): 88 s to 5.2 min each on 4 vCPUs (Intel Xeon).", "Its runs, timed or not, include those on the perfect crystal, and any on an element, but not those behind its hull of competing phases."]}}